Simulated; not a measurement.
{"property": "binding of a point defect to a dislocation", "host": "GaP", "host_structure": "zinc-blende", "dislocation": "30° Shockley partial", "burgers_vector": "1/6⟨112⟩, 2.23 Å long", "line": "⟨110⟩", "glide_plane": "{111}", "core": "P core", "form": "glide set, with its core atoms paired along the line", "defect": "B in place of Ga", "series": ["Substitutes for Ga, and its vacancy, at the 30° Shockley partial (P core) in GaP, by defect", "B in place of Ga at the dislocations of GaP, by dislocation"], "definition": "The defect's energy in the perfect crystal less that at its best place found at the core, each over the same cell without it, so that a positive value means attraction. The defect is defined by the atoms added and removed, and may take any shape. The main value has the Fermi level at the middle of each method's own gap, and on each side the charge that HSE06 makes stable there, among those found. The cores' own bands keep their filling.", "cell": "A periodic cell of 576 atoms, 15.4 Å long along the line, has two straight dislocations of opposite sign, joined by a ribbon of intrinsic stacking fault. Each lies 19 Å from the nearest other, and the cell was strained to cancel its mean stress, except along the line. The two cores are chemically unlike, and can carry opposite charges, which shifts each one's electrostatic potential. One dislocation takes the defect.", "method": "Plane-wave PAW DFT in our DFT code, at 0 K, with no vibrations or spin–orbit coupling. Every run has a cutoff of 330 eV (the middle of its fade, and below the program's default for many elements) and Gaussian smearing of 0.01 eV. r²SCAN relaxed the structures, at its own lattice. The values in HSE06 and a dielectric-dependent r²SCAN hybrid (10.7% exact exchange, which is 1/ε∞ in r²SCAN) are single points on those. Each supercell's energy follows our DFT code's search for lower electronic states, magnetic ones included. The reference is a perfect supercell of 576 atoms with the same length along the line. Forces are under 0.02 eV/Å, at the k-point (¼, ¼, ¼). Charged cells have Kumagai and Oba's correction, with r²SCAN's static permittivity (a mean of 11.4), and the two cells are aligned by the potential at the atoms farthest from the cores. A charge counts only where our own test finds its carriers bound to the defect, and not spread through the cell or along a core. A carrier that only a hybrid's own relaxation would trap is missed.", "search": "At the core the learned potential PET-MAD made 67 relaxations, from unlike sites and from random leaps. At each charge of the main search another learned potential relaxed 47 starts. DFT relaxed 16 structures: the lowest of those and some sites picked for their strain or bonding, and at other charges its own lowest and some with a bond opened. The perfect crystal was searched likewise, with 4 in DFT.", "known_errors": "This kind of calculation missed its small check against measurements. In Si, r²SCAN binds neutral O 44% and neutral B 90% more strongly than measured, and neutral Au 53% more weakly, though measurements average over sites. A weaker check of sites, mostly against images of nitride alloys, passed with 9 of 10: in eight cases in GaN, AlN and diamond (four from one experiment) r²SCAN puts the solute on the observed side of the core, as its size alone would, and in GaN it picks the dislocation that gathers more Al, but not the one that gathers more Mg. Binding energies in other hosts, and the charge levels, are unchecked. In 15 repeats, a cell with 1.8 times the atoms changed r²SCAN's binding by 0.025 eV (3%) on average, and by up to 0.08 eV (20%) for a charged dopant in GaAs. In 5, a longer line changed it by 0.016 eV (1%) on average. In 29 random cases, two searches from different seeds, one twice as wide and neither with exchanges of atoms, gave main values within 0.05 eV in 25. For a vacancy and an interstitial in SiC they differed by 0.6 and 0.7 eV (19 and 66%). In 6 cases the energy at some charge differed by over 0.1 eV, so the other charges and the levels are less sure. On 67 bindings in 14 semiconductors, r²SCAN in VASP differed by 0.024 eV (2%) on average, and at most by 0.18 eV (43%), for Cu in InP. That leaves out five in which VASP ended in another spin state, and those in which it gave no value. In 58 tests of r²SCAN, PBEsol and RPBE on small cells, these settings gave forces within 0.5% of those at 600 eV with the default cores.", "charge": {"at_the_core": 0, "in_the_perfect_crystal": 0}, "binding_energy_eV": {"r²SCAN": 0.37, "HSE06": 0.38, "dielectric-dependent r²SCAN hybrid": 0.38}, "agreement": "All find attraction. They span 0.01 eV, or 3% of their mean size.", "by_charge": {"+2": {"r²SCAN at the core": "changes the other dislocation's bonds, probably by passing carriers to it", "r²SCAN in the perfect crystal": "leaves holes in a band"}, "0": {"r²SCAN at the core": "4 P at 2.01–2.08 Å, 0.0 μB", "r²SCAN in the perfect crystal": "4 P at 2.07 Å, 0.0 μB", "binding_eV": {"r²SCAN": 0.37, "HSE06": 0.38}}, "−2": {"r²SCAN at the core": "4 P at 2.01–2.07 Å, 0.0 μB, but not stable while the clean core is neutral, so the core itself may hold these carriers", "r²SCAN in the perfect crystal": "leaves electrons in a band"}}, "charge_levels": {"about": "Transitions between the charges that count, in eV above the perfect crystal's valence edge, so with no shallow, hydrogen-like ones. HSE06 has only the charges that r²SCAN makes stable, or nearly so, in or near its gap, at the core or in the crystal. The core's are given only within the window in which the clean core stays neutral, as judged by the clean array's bands and by opening a bond to trap two carriers.", "r²SCAN": {"crystal's_gap": 1.85, "in_the_perfect_crystal": "none found", "window": [0.29, 1.0], "at_the_core": "none found", "binding_eV_with_the_Fermi_level_at_the_window's_ends": [0.37, 0.41]}, "HSE06": {"crystal's_gap": 2.23, "in_the_perfect_crystal": "none found", "window": [0.36, 1.34], "at_the_core": "none found", "binding_eV_with_the_Fermi_level_at_the_window's_ends": [0.38, 0.43]}}, "by_place": {"about": "r²SCAN's binding at each unlike place that it relaxed, with the charge 0 there and in the perfect crystal. It leaves out 1 where the defect didn't hold that charge or the other dislocation changed, which may be lower.", "columns": ["x from the core's middle (Å)", "y", "the clean site's volume (% over the crystal's)", "nearest atoms", "binding (eV)"], "rows": [[0.9, -6.2, -2.9, "4 P at 2.01–2.08 Å", 0.37], [5.2, 0.2, -1.7, "4 P at 2.01–2.09 Å", 0.23], [-0.2, -3.1, 0.5, "4 P at 2.00–2.15 Å", 0.21], [1.9, 0.2, -0.3, "4 P at 2.02–2.13 Å", 0.16], [-8.6, 9.7, 0.2, "4 P at 2.07–2.08 Å", -0.02, "between the dislocations"], [1.8, 0.2, 9.5, "4 P at 2.05–2.17 Å", -0.47]]}, "structures_in_r²SCAN": {"about": "Of the main states. Atoms are given in Å from the guest, with z along the line, and at the core y normal to {111}. The crystal's nearest neighbours are 2.36 Å apart. A Löwdin charge depends on its basis, and suits only a comparison of the two places.", "clean_core": {"period_ang": 7.71, "in_7.71_ang_of_line": {"rings_of_3_4_5_or_7_atoms": {"5": 3}, "atoms_without_their_four_usual_neighbours": {"P bonded to 3 Ga and 1 P": 2}}, "shortest_and_longest_bonds_ang": {"Ga–P": [2.31, 2.46], "P–P": [2.26, 2.26]}, "least_and_greatest_bond_angle_deg": [90, 126]}, "at_the_core": {"ang_from_the_core's_middle": 6.3, "side": "the extra half-plane's (compressed)", "clean_site's_Voronoi_volume_percent_over_the_crystal's": -2.9, "clean_site's_neighbours": {"P": 4}, "electron's_potential_energy_at_the_clean_site_over_the_far_atoms'_eV": -0.02, "nearest_atoms": "4 P at 2.01–2.08 Å", "ang_off_its_site": 0.06, "host_atoms_that_moved_over_0.3_bonds": 0, "Lowdin_charge_e": -0.41, "moment_added_to_the_cell_muB": 0.0, "atoms": ["B 0.00 0.00 0.00", "P 0.01 2.01 -0.01", "P 0.96 -0.63 1.69", "P -1.96 -0.64 0.09", "P 0.95 -0.63 -1.73", "Ga 3.23 0.08 1.75", "Ga 1.08 -3.00 1.86", "Ga -1.14 3.04 -1.78", "Ga -1.10 3.03 1.82", "Ga -2.18 -3.01 0.07", "Ga -3.28 0.03 -1.76", "Ga 1.08 -3.00 -1.93", "Ga -0.05 0.10 3.77", "Ga -0.05 0.10 -3.78", "Ga 2.13 3.12 -0.18", "Ga 3.23 0.08 -2.02", "Ga -3.26 0.04 2.00"]}, "in_the_perfect_crystal": {"nearest_atoms": "4 P at 2.07 Å", "ang_off_its_site": 0.0, "host_atoms_that_moved_over_0.3_bonds": 0, "Lowdin_charge_e": -0.39, "moment_added_to_the_cell_muB": 0.0, "relaxation_volume_from_the_cell's_pressure_ang3": -20.5, "atoms": ["B 0.00 0.00 0.00", "P 0.00 2.07 0.00", "P -1.95 -0.69 0.00", "P 0.98 -0.69 1.69", "P 0.98 -0.69 -1.70", "Ga -1.09 3.07 1.89", "Ga -1.09 3.07 -1.89", "Ga -3.25 0.00 1.89", "Ga -3.25 0.00 -1.89", "Ga 2.18 3.07 0.00", "Ga -2.17 -3.08 0.00", "Ga 3.26 0.00 1.88", "Ga 1.08 -3.08 -1.88", "Ga 3.26 0.00 -1.88", "Ga 1.08 -3.08 1.88", "Ga -0.01 0.00 3.78", "Ga -0.01 0.00 -3.78"]}}, "run_times": ["r²SCAN relaxation of the host alone in the dipole's cell, with a search for lower electronic states, in our DFT code (576 atoms): 46 s on one H200.", "a search of a defect's sites and shapes, with the learned potential PET-MAD, 2 runs (576 atoms): 188 to 410 s each on 16 vCPUs (AMD EPYC).", "r²SCAN relaxation of the defect in the dipole's cell, with a search for lower electronic states, in our DFT code, 16 runs (576 atoms): 42 to 73 s each on one H100.", "relaxations with a learned potential, and not DFT, 6 runs (576 atoms): 4 to 10 s each on one shared H100.", "r²SCAN relaxation of the host after the guest has left, in the dipole's cell, with a search for lower electronic states, in our DFT code, 2 runs (576 atoms): 57 to 65 s each on one H100.", "HSE06 single point of the defect in the dipole's cell, with a search for lower electronic states, in our DFT code, 2 runs (576 atoms): 87 to 88 s each on one H100.", "HSE06 single point of the host alone in the dipole's cell, with a search for lower electronic states, in our DFT code (576 atoms): 86 s on one H100.", "r²SCAN relaxation of carriers that the clean core traps, in the dipole's cell, with a search for lower electronic states, in our DFT code, 2 runs (576 atoms): 45 to 58 s each on one H200.", "HSE06 single point of carriers that the clean core traps, in the dipole's cell, with a search for lower electronic states, in our DFT code (576 atoms): 82 s on one H200.", "dielectric-dependent r²SCAN hybrid single point of the defect in the dipole's cell, with a search for lower electronic states, in our DFT code (576 atoms): 116 s on one H100.", "dielectric-dependent r²SCAN hybrid single point of the host alone in the dipole's cell, with a search for lower electronic states, in our DFT code (576 atoms): 116 s on one H200.", "r²SCAN relaxation of the host alone in the perfect supercell, with a search for lower electronic states, in our DFT code (576 atoms): 35 s on one H200.", "r²SCAN relaxation of the defect in the perfect supercell, with a search for lower electronic states, in our DFT code, 4 runs (576 atoms): 42 to 54 s each on one H100.", "HSE06 single point of the defect in the perfect supercell, with a search for lower electronic states, in our DFT code (576 atoms): 89 s on one H100.", "HSE06 single point of the host alone in the perfect supercell, with a search for lower electronic states, in our DFT code (576 atoms): 79 s on one H200.", "dielectric-dependent r²SCAN hybrid single point of the defect in the perfect supercell, with a search for lower electronic states, in our DFT code (576 atoms): 122 s on one H100.", "dielectric-dependent r²SCAN hybrid single point of the host alone in the perfect supercell, with a search for lower electronic states, in our DFT code (576 atoms): 112 s on one H200."]}